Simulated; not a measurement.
{"series": "AlN with 4 La on cation sites, in a cell of 48 formula units, stress-free", "what_changes": "the dopants' arrangement", "about": "These values are gathered from the members' own records, and the series may have further members that aren't given here. A pair of members is compared in the methods that have both. The methods disagree on it if two put it in opposite orders, each by more than any stated margin, and it's otherwise too close to tell if one is within that margin. Signs are counted likewise. A percentage is null where the mean size is within the margin. Agreement between methods doesn't show that they're right.", "quantities": [{"quantity": "the rock salt phase's energy over the wurtzite phase's, in meV per formula unit", "methods_and_checks": ["DFT, from structures that the learned potential PET-MAD proposed. Each semilocal functional has its own relaxations, and any other method is a single point on those of r²SCAN+rVV10. Rock salt's cations are always quasi-random. The nearest checks against measurements follow, for r²SCAN+rVV10. The dopant's share past which rock salt is lower than wurtzite, against where it first appears in films: 33% off on 4 values (mark 25%). This missed our marks. It's 49% against 35 to 40% in AlScN, 37% against 58% in ZnMgO, and 19% against 30% in AlCrN."], "members": [{"member": "in quasi-random arrangement 1", "r²SCAN+rVV10": 436.3, "r²SCAN": 471.4, "PBEsol": 334.2, "LDA": 329.8, "HSE06": 430.7}, {"member": "in quasi-random arrangement 2", "r²SCAN+rVV10": 427.0, "r²SCAN": 461.9, "PBEsol": 326.3, "LDA": 321.8, "HSE06": 420.8}, {"member": "in quasi-random arrangement 3", "r²SCAN+rVV10": 473.0, "r²SCAN": 506.2, "PBEsol": 357.9, "LDA": 356.6, "HSE06": 464.3}, {"member": "in quasi-random arrangement 4", "r²SCAN+rVV10": 451.2, "r²SCAN": 484.0, "PBEsol": 348.0, "LDA": 344.6, "HSE06": 445.9}, {"member": "filling adjacent basal planes in turn", "r²SCAN+rVV10": 405.9, "r²SCAN": 440.7, "PBEsol": 307.5, "LDA": 303.0, "HSE06": 397.7}, {"member": "confined to every second basal plane", "r²SCAN+rVV10": 446.2, "r²SCAN": 481.3, "PBEsol": 343.4, "LDA": 339.5, "HSE06": 439.9}, {"member": "filling whole columns along c", "r²SCAN+rVV10": 487.9, "r²SCAN": 522.7, "PBEsol": 380.5, "LDA": 378.2, "HSE06": 480.7}], "agreement": {"margin": 2.0, "all methods": {"on_each_member's_sign": {"agree": 7, "disagree": 0}, "on_each_pair's_order": {"agree": 21, "disagree": 0}}, "r²SCAN against r²SCAN+rVV10": {"on_each_member's_sign": {"agree": 7, "disagree": 0}, "on_each_pair's_order": {"agree": 21, "disagree": 0}, "mean_difference": 34.4, "mean_absolute_difference_as_percent_of_the_mean_size": 7.7, "mean_absolute_difference_in_changes_between_members_as_percent_of_their_mean_size": 3.1}, "PBEsol against r²SCAN+rVV10": {"on_each_member's_sign": {"agree": 7, "disagree": 0}, "on_each_pair's_order": {"agree": 21, "disagree": 0}, "mean_difference": -104.0, "mean_absolute_difference_as_percent_of_the_mean_size": 23.3, "mean_absolute_difference_in_changes_between_members_as_percent_of_their_mean_size": 18.3}, "LDA against r²SCAN+rVV10": {"on_each_member's_sign": {"agree": 7, "disagree": 0}, "on_each_pair's_order": {"agree": 21, "disagree": 0}, "mean_difference": -108.0, "mean_absolute_difference_as_percent_of_the_mean_size": 24.1, "mean_absolute_difference_in_changes_between_members_as_percent_of_their_mean_size": 14.1}, "HSE06 against r²SCAN+rVV10": {"on_each_member's_sign": {"agree": 7, "disagree": 0}, "on_each_pair's_order": {"agree": 21, "disagree": 0}, "mean_difference": -6.79, "mean_absolute_difference_as_percent_of_the_mean_size": 1.5, "mean_absolute_difference_in_changes_between_members_as_percent_of_their_mean_size": 4.6}}}, {"quantity": "the wurtzite phase's gap, in eV", "methods_and_checks": ["DFT, from structures that the learned potential PET-MAD proposed. Each semilocal functional has its own relaxations, and any other method is a single point on those of r²SCAN+rVV10. The gap counts a defect's level. The nearest checks against measurements follow. The HSE06 gap, against AlScN, AlBN, AlYN and ZnMgO films: 12% off on 13 values (mark 10%); the changes are 39% off; 7 of 8 go the right way. This missed our marks."], "members": [{"member": "in quasi-random arrangement 1", "r²SCAN+rVV10": 3.4, "r²SCAN": 3.42, "PBEsol": 2.77, "LDA": 2.91, "HSE06": 4.23}, {"member": "in quasi-random arrangement 2", "r²SCAN+rVV10": 3.34, "r²SCAN": 3.36, "PBEsol": 2.74, "LDA": 2.86, "HSE06": 4.18}, {"member": "in quasi-random arrangement 3", "r²SCAN+rVV10": 3.34, "r²SCAN": 3.36, "PBEsol": 2.75, "LDA": 2.87, "HSE06": 4.19}, {"member": "in quasi-random arrangement 4", "r²SCAN+rVV10": 3.36, "r²SCAN": 3.38, "PBEsol": 2.75, "LDA": 2.89, "HSE06": 4.2}, {"member": "filling adjacent basal planes in turn", "r²SCAN+rVV10": 2.7, "r²SCAN": 2.73, "PBEsol": 2.23, "LDA": 2.25, "HSE06": 3.52}, {"member": "confined to every second basal plane", "r²SCAN+rVV10": 3.2, "r²SCAN": 3.22, "PBEsol": 2.62, "LDA": 2.72, "HSE06": 4.03}, {"member": "filling whole columns along c", "r²SCAN+rVV10": 3.76, "r²SCAN": 3.78, "PBEsol": 3.11, "LDA": 3.27, "HSE06": 4.58}], "agreement": {"margin": 0.03, "all methods": {"on_each_member's_sign": {"agree": 7, "disagree": 0}, "on_each_pair's_order": {"agree": 15, "disagree": 0, "too_close_to_tell": 6}}, "r²SCAN against r²SCAN+rVV10": {"on_each_member's_sign": {"agree": 7, "disagree": 0}, "on_each_pair's_order": {"agree": 18, "disagree": 0, "too_close_to_tell": 3}, "mean_difference": 0.0214, "mean_absolute_difference_as_percent_of_the_mean_size": 0.6, "mean_absolute_difference_in_changes_between_members_as_percent_of_their_mean_size": 0.8}, "PBEsol against r²SCAN+rVV10": {"on_each_member's_sign": {"agree": 7, "disagree": 0}, "on_each_pair's_order": {"agree": 15, "disagree": 0, "too_close_to_tell": 6}, "mean_difference": -0.59, "mean_absolute_difference_as_percent_of_the_mean_size": 17.9, "mean_absolute_difference_in_changes_between_members_as_percent_of_their_mean_size": 18.3}, "LDA against r²SCAN+rVV10": {"on_each_member's_sign": {"agree": 7, "disagree": 0}, "on_each_pair's_order": {"agree": 17, "disagree": 0, "too_close_to_tell": 4}, "mean_difference": -0.476, "mean_absolute_difference_as_percent_of_the_mean_size": 14.4, "mean_absolute_difference_in_changes_between_members_as_percent_of_their_mean_size": 4.7}, "HSE06 against r²SCAN+rVV10": {"on_each_member's_sign": {"agree": 7, "disagree": 0}, "on_each_pair's_order": {"agree": 17, "disagree": 0, "too_close_to_tell": 4}, "mean_difference": 0.833, "mean_absolute_difference_as_percent_of_the_mean_size": 25.2, "mean_absolute_difference_in_changes_between_members_as_percent_of_their_mean_size": 3.9}}}, {"quantity": "the barrier to uniform reversal by the layered hexagonal structure, in meV per formula unit", "methods_and_checks": ["DFT, from structures that the learned potential PET-MAD proposed. Each semilocal functional has its own relaxations, and any other method is a single point on those of r²SCAN+rVV10. A barrier is its top over the starting state, so it leaves out the larger climb from any lower structure on the way. Barriers have no measured values. The nearest checks against measurements follow, for r²SCAN+rVV10. The steepest slope of a uniform reversal's energy against its polarisation, in stress-free cells, against alloy films' coercive fields: 4.0 times as large on 9 values (mark 50%). This missed our marks. In clamped AlScN it's 6 times. Films switch by nuclei and moving walls. That slope's relative changes, against those of coercive fields: the changes are 39% off; 12 of 14 go the right way. This met our marks."], "members": [{"member": "in quasi-random arrangement 1", "r²SCAN+rVV10": 274.6, "r²SCAN": 282.6, "PBEsol": 227.6, "LDA": 230.0, "HSE06": 268.7}, {"member": "in quasi-random arrangement 2", "r²SCAN+rVV10": 278.8, "r²SCAN": 286.9, "PBEsol": 231.3, "LDA": 233.7, "HSE06": 272.7}, {"member": "in quasi-random arrangement 3", "r²SCAN+rVV10": 285.1, "r²SCAN": 292.9, "PBEsol": 237.4, "LDA": 240.4, "HSE06": 278.9}, {"member": "in quasi-random arrangement 4", "r²SCAN+rVV10": 282.1, "r²SCAN": 290.1, "PBEsol": 234.0, "LDA": 236.4, "HSE06": 275.9}, {"member": "filling adjacent basal planes in turn", "r²SCAN+rVV10": 307.9, "r²SCAN": 315.1, "PBEsol": 257.7, "LDA": 262.6, "HSE06": 298.9}, {"member": "confined to every second basal plane", "r²SCAN+rVV10": 325.4, "r²SCAN": 333.2, "PBEsol": 272.9, "LDA": 277.3, "HSE06": 318.3}, {"member": "filling whole columns along c", "r²SCAN+rVV10": 306.7, "r²SCAN": 313.4, "PBEsol": 260.1, "LDA": 263.1, "HSE06": 299.8}], "agreement": {"margin": 2.0, "all methods": {"on_each_member's_sign": {"agree": 7, "disagree": 0}, "on_each_pair's_order": {"agree": 20, "disagree": 0, "too_close_to_tell": 1}}, "r²SCAN against r²SCAN+rVV10": {"on_each_member's_sign": {"agree": 7, "disagree": 0}, "on_each_pair's_order": {"agree": 20, "disagree": 0, "too_close_to_tell": 1}, "mean_difference": 7.66, "mean_absolute_difference_as_percent_of_the_mean_size": 2.6, "mean_absolute_difference_in_changes_between_members_as_percent_of_their_mean_size": 2.6}, "PBEsol against r²SCAN+rVV10": {"on_each_member's_sign": {"agree": 7, "disagree": 0}, "on_each_pair's_order": {"agree": 20, "disagree": 0, "too_close_to_tell": 1}, "mean_difference": -48.5, "mean_absolute_difference_as_percent_of_the_mean_size": 16.5, "mean_absolute_difference_in_changes_between_members_as_percent_of_their_mean_size": 10.5}, "LDA against r²SCAN+rVV10": {"on_each_member's_sign": {"agree": 7, "disagree": 0}, "on_each_pair's_order": {"agree": 20, "disagree": 0, "too_close_to_tell": 1}, "mean_difference": -45.3, "mean_absolute_difference_as_percent_of_the_mean_size": 15.4, "mean_absolute_difference_in_changes_between_members_as_percent_of_their_mean_size": 6.9}, "HSE06 against r²SCAN+rVV10": {"on_each_member's_sign": {"agree": 7, "disagree": 0}, "on_each_pair's_order": {"agree": 20, "disagree": 0, "too_close_to_tell": 1}, "mean_difference": -6.77, "mean_absolute_difference_as_percent_of_the_mean_size": 2.3, "mean_absolute_difference_in_changes_between_members_as_percent_of_their_mean_size": 5.1}}}, {"quantity": "the barrier on the lowest free path found, in meV per formula unit", "methods_and_checks": ["DFT, from structures that the learned potential PET-MAD proposed. Each semilocal functional has its own relaxations, and any other method is a single point on those of r²SCAN+rVV10. A barrier is its top over the starting state, so it leaves out the larger climb from any lower structure on the way. On a free path the rows of atoms needn't reverse in step, so its barrier depends on the cell's size. The main method is r²SCAN+rVV10. The other methods have only the saddle that is highest in the main one. Barriers have no measured values. The nearest checks against measurements follow, for r²SCAN+rVV10. The steepest slope of a uniform reversal's energy against its polarisation, in stress-free cells, against alloy films' coercive fields: 4.0 times as large on 9 values (mark 50%). This missed our marks. In clamped AlScN it's 6 times. Films switch by nuclei and moving walls. That slope's relative changes, against those of coercive fields: the changes are 39% off; 12 of 14 go the right way. This met our marks."], "members": [{"member": "in quasi-random arrangement 1", "r²SCAN+rVV10": 55.9, "r²SCAN": 51.1, "PBEsol": 58.1, "LDA": 60.8, "HSE06": 52.2}, {"member": "in quasi-random arrangement 2", "r²SCAN+rVV10": 64.3, "r²SCAN": 59.8, "PBEsol": 64.5, "LDA": 67.6, "HSE06": 60.0}, {"member": "in quasi-random arrangement 3", "r²SCAN+rVV10": 63.9, "r²SCAN": 59.6, "PBEsol": 65.0, "LDA": 68.0, "HSE06": 60.2}, {"member": "in quasi-random arrangement 4", "r²SCAN+rVV10": 56.4, "r²SCAN": 53.6, "PBEsol": 55.3, "LDA": 57.3, "HSE06": 53.5}, {"member": "filling adjacent basal planes in turn", "r²SCAN+rVV10": 71.9, "r²SCAN": 67.0, "PBEsol": 70.1, "LDA": 73.1, "HSE06": 66.1}, {"member": "confined to every second basal plane", "r²SCAN+rVV10": 75.6, "r²SCAN": 70.8, "PBEsol": 75.7, "LDA": 79.1, "HSE06": 71.2}, {"member": "filling whole columns along c", "r²SCAN+rVV10": 77.0, "r²SCAN": 73.4, "PBEsol": 75.2, "LDA": 78.5, "HSE06": 73.7}], "agreement": {"margin": 2.0, "all methods": {"on_each_member's_sign": {"agree": 7, "disagree": 0}, "on_each_pair's_order": {"agree": 18, "disagree": 1, "too_close_to_tell": 2}}, "r²SCAN against r²SCAN+rVV10": {"on_each_member's_sign": {"agree": 7, "disagree": 0}, "on_each_pair's_order": {"agree": 18, "disagree": 0, "too_close_to_tell": 3}, "mean_difference": -4.24, "mean_absolute_difference_as_percent_of_the_mean_size": 6.4, "mean_absolute_difference_in_changes_between_members_as_percent_of_their_mean_size": 8.4}, "PBEsol against r²SCAN+rVV10": {"on_each_member's_sign": {"agree": 7, "disagree": 0}, "on_each_pair's_order": {"agree": 18, "disagree": 0, "too_close_to_tell": 3}, "mean_difference": -0.157, "mean_absolute_difference_as_percent_of_the_mean_size": 1.8, "mean_absolute_difference_in_changes_between_members_as_percent_of_their_mean_size": 17.4}, "LDA against r²SCAN+rVV10": {"on_each_member's_sign": {"agree": 7, "disagree": 0}, "on_each_pair's_order": {"agree": 18, "disagree": 0, "too_close_to_tell": 3}, "mean_difference": 2.77, "mean_absolute_difference_as_percent_of_the_mean_size": 4.2, "mean_absolute_difference_in_changes_between_members_as_percent_of_their_mean_size": 18.0}, "HSE06 against r²SCAN+rVV10": {"on_each_member's_sign": {"agree": 7, "disagree": 0}, "on_each_pair's_order": {"agree": 18, "disagree": 0, "too_close_to_tell": 3}, "mean_difference": -4.01, "mean_absolute_difference_as_percent_of_the_mean_size": 6.0, "mean_absolute_difference_in_changes_between_members_as_percent_of_their_mean_size": 10.5}}}, {"quantity": "the polarisation that reverses by the layered hexagonal structure, in μC/cm²", "methods_and_checks": ["DFT, from structures that the learned potential PET-MAD proposed. Each semilocal functional has its own relaxations, and any other method is a single point on those of r²SCAN+rVV10. The nearest checks against measurements follow, for r²SCAN+rVV10. The polarisation, against the remanent one of AlScN, AlBN, AlYN, AlGdN, GaScN and ZnMgO films: 7% off on 15 values (mark 10%); the changes are 37% off; 6 of 6 go the right way. This met our marks."], "members": [{"member": "in quasi-random arrangement 1", "r²SCAN+rVV10": 127.3, "r²SCAN": 127.0, "PBEsol": 126.1, "LDA": 128.2}, {"member": "in quasi-random arrangement 2", "r²SCAN+rVV10": 127.7, "r²SCAN": 127.4, "PBEsol": 126.6, "LDA": 128.6}, {"member": "in quasi-random arrangement 3", "r²SCAN+rVV10": 128.0, "r²SCAN": 127.7, "PBEsol": 126.9, "LDA": 128.9}, {"member": "in quasi-random arrangement 4", "r²SCAN+rVV10": 127.7, "r²SCAN": 127.4, "PBEsol": 126.5, "LDA": 128.5}, {"member": "filling adjacent basal planes in turn", "r²SCAN+rVV10": 127.5, "r²SCAN": 127.2, "PBEsol": 126.3, "LDA": 128.2}, {"member": "confined to every second basal plane", "r²SCAN+rVV10": 128.7, "r²SCAN": 128.3, "PBEsol": 127.4, "LDA": 129.5}, {"member": "filling whole columns along c", "r²SCAN+rVV10": 130.1, "r²SCAN": 129.6, "PBEsol": 128.9, "LDA": 131.0}], "agreement": {"margin": 0.3, "all methods": {"on_each_member's_sign": {"agree": 7, "disagree": 0}, "on_each_pair's_order": {"agree": 14, "disagree": 0, "too_close_to_tell": 7}}, "r²SCAN against r²SCAN+rVV10": {"on_each_member's_sign": {"agree": 7, "disagree": 0}, "on_each_pair's_order": {"agree": 15, "disagree": 0, "too_close_to_tell": 6}, "mean_difference": -0.343, "mean_absolute_difference_as_percent_of_the_mean_size": 0.3, "mean_absolute_difference_in_changes_between_members_as_percent_of_their_mean_size": 7.2}, "PBEsol against r²SCAN+rVV10": {"on_each_member's_sign": {"agree": 7, "disagree": 0}, "on_each_pair's_order": {"agree": 15, "disagree": 0, "too_close_to_tell": 6}, "mean_difference": -1.19, "mean_absolute_difference_as_percent_of_the_mean_size": 0.9, "mean_absolute_difference_in_changes_between_members_as_percent_of_their_mean_size": 7.2}, "LDA against r²SCAN+rVV10": {"on_each_member's_sign": {"agree": 7, "disagree": 0}, "on_each_pair's_order": {"agree": 14, "disagree": 0, "too_close_to_tell": 7}, "mean_difference": 0.843, "mean_absolute_difference_as_percent_of_the_mean_size": 0.7, "mean_absolute_difference_in_changes_between_members_as_percent_of_their_mean_size": 8.1}}}]}